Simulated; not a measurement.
{"formula": "Sc5Al4", "space_group": "P6_3/mcm", "property": "orbital make-up of the electronic states", "method": {"name": "r²SCAN, with Löwdin's projections of the states", "program": "our DFT code", "known_error": "In our tests on 61 crystals, our DFT code and VASP agreed within 0.05 eV on a centre and 1 point on a share nine times in ten, but another choice of orbitals often changes a share by 10 to 60% of itself, and typically moves a centre by 0.1 eV, or by 0.3 for an early metal's d and 0.7 for a metal's p."}, "notes": ["Our DFT code projects the states on free atoms' orbitals, made orthogonal by Löwdin's method, and our own script averages over energy, so counts and shares are approximate.", "A shell's centre is the mean energy of the middle 80% of its filled states, over all its element's atoms, and its marks are the means around their 10% and 90% points. Its count includes its share of the bonds, so a formally empty shell has one too.", "Energies are from the Fermi level, and states are counted down to −17 eV. A shell may have gaps between its marks, so its centre is a mean and needn't be a level. Weight in a distant band can pull a mark far out, and the centre too.", "Densities of states are of both spins, and are converged to about 5%, except beside narrow peaks and in dips. Those at the Fermi level are averaged over about 0.1 eV, so beside a steep edge they take in its tail.", "The rest of the states lies in shells that aren't named, such as most elements' outer s, or in no orbital, as between the atoms. Most metals' empty p shells aren't projected on, so their neighbours' counts and shares take in part of that weight.", "The d shell of Sc is wide enough to take in part of the neighbours' states, so its weight in the filled states and at the Fermi level can be too high."], "caution": "The crystal's structure or ground state is in some doubt; see the notes after the results.", "values": {"filled_shells": {"Sc 3d": {"electrons_per_atom": 1.9, "centre_eV": -1.39, "lower_mark_eV": -4.1, "upper_mark_eV": -0.2}, "Al 3p": {"electrons_per_atom": 2.5, "centre_eV": -2.1, "lower_mark_eV": -5.1, "upper_mark_eV": -0.7}}, "states_at_the_fermi_level_per_eV_per_atom": 0.84, "mean_states_per_eV_per_atom_in_ranges_from_the_fermi_level": {"−1.5 to 0 eV": 0.78, "−0.3 to 0 eV": 0.71, "0 to 0.3 eV": 0.93, "0 to 1.5 eV": 0.8}, "shares_at_the_fermi_level_percent": {"Sc 3d": 75, "Al 3p": 16, "the rest": 9}, "states_at_the_fermi_level_per_eV_per_atom_of_its_element": {"Sc 3d": 1.13, "Al 3p": 0.3}}, "structure": {"cell": {"a": 8.426, "c": 5.979}, "sites": [["Sc", "4d", "1/3", "2/3", 0], ["Sc", "6g", 0.2921, 0, 0.25], ["Al", "2b", 0, 0, 0], ["Al", "6g", 0.6336, 0, 0.25]], "relaxed_in": "r²SCAN", "starting_structure": "a calculated one from the Alexandria database"}, "ground_state": {"method": "r²SCAN", "program": "our DFT code", "energy_above_hull_meV_per_atom": 50, "magnetic_order": "ferromagnetic", "kind_of_order_is_decided_in_this_method": false}, "notes_on_the_results": {"notes": ["Within 1.5 eV of the Fermi level the density of states, per eV and atom and averaged over about 0.1 eV, is highest (1.13) at +0.80 eV. It stays above half of that from −0.28 to +1.18 eV. Within 1.5 eV of the Fermi level it is lowest (0.38) at +1.30 eV.", "The remaining notes are on the crystal's structure and ground state.", "The magnetic order is undecided, since the lowest states are too close to rank with confidence. DFT often gives a metal weak moments that the real one lacks, so this one's may not be real."]}, "run_times": {"this_property": ["Our DFT code, r²SCAN single point with density of states, 2 runs (18 atoms, 891-point k-mesh for the density of states, spin-polarised): 59 s (150 k-points) and 85 s (576 k-points) on 16 vCPUs (AMD EPYC)."]}}